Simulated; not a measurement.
{"formula": "C10H8ClNO", "space_group": "P-1", "property": "Bader charges", "method": {"name": "r²SCAN+rVV10, with Bader's analysis of the density", "program": "our DFT code", "known_error": "In our tests on over 100 crystals, our DFT code's and VASP's mean charges of an element differed by 0.01 e in the median, and by about 0.3 e at most, in perchlorates, where our DFT code's match a calculation with all the electrons."}, "notes": ["Sites are numbered by element in the order of the structure's list, and are given only where an element's atoms differ by 0.05 e or more.", "A Bader charge is not an oxidation state: in a salt it's usually smaller, and in an alloy it also counts how the atoms share the space.", "Our own script averages the atoms' charges, and gives any maximum of the density on a bond between two like atoms of a non-metal or metalloid to those atoms.", "The remaining notes are on the crystal's structure and ground state.", "In a crystal of molecules, the gap in r²SCAN+rVV10 was typically 35 to 45% narrower than by G₀W₀ in our tests."], "values": {"mean_charges_e": {"C": 0.16, "H": 0.14, "O": -1.18, "N": -1.32, "Cl": -0.24}, "charges_of_unlike_sites_e": {"C1": 0.76, "C2": -0.01, "C3": -0.04, "C4": -0.02, "C5": 0.02, "C6": 0.48, "C7": -0.04, "C8": 0.56, "C9": -0.03, "C10": -0.04, "H1": 0.09, "H2": 0.07, "H3": 0.11, "H4": 0.05, "H5": 0.04, "H6": 0.06, "H7": 0.61, "H8": 0.08}, "mean_basin_volumes_Å3": {"C": 9.4, "H": 5.6, "O": 16.5, "N": 14.1, "Cl": 28.8}}, "structure": {"cell": {"a": 6.99, "b": 7.09, "c": 9.05, "alpha": 93.13, "beta": 106.74, "gamma": 109.88}, "sites": [["C", "2i", 0.0232, 0.2955, 0.3319], ["C", "2i", 0.0398, 0.2233, 0.6253], ["C", "2i", 0.0624, 0.1892, 0.7806], ["C", "2i", 0.1597, 0.8012, 0.4856], ["C", "2i", 0.1723, 0.7624, 0.6343], ["C", "2i", 0.2251, 0.284, 0.5768], ["C", "2i", 0.2617, 0.218, 0.8838], ["C", "2i", 0.3806, 0.7854, 0.7569], ["C", "2i", 0.4274, 0.3111, 0.6842], ["C", "2i", 0.445, 0.2804, 0.8354], ["H", "2i", 0.0807, 0.8622, 0.1847], ["H", "2i", 0.2772, 0.1916, 1.0028], ["H", "2i", 0.305, 0.8543, 0.4536], ["H", "2i", 0.3686, 0.6383, 0.7943], ["H", "2i", 0.4026, 0.889, 0.8601], ["H", "2i", 0.3983, 0.6958, 0.082], ["H", "2i", 0.4022, 0.2372, 0.3375], ["H", "2i", 0.4332, 0.6389, 0.3544], ["O", "2i", 0.4386, 0.1315, 0.2916], ["N", "2i", 0.211, 0.3166, 0.4275], ["Cl", "2i", 0.0154, 0.3416, 0.1427]], "relaxed_in": "r²SCAN+rVV10", "starting_structure": "a measured one from the Crystallography Open Database"}, "ground_state": {"method": "r²SCAN+rVV10", "program": "our DFT code", "energy_above_hull_meV_per_atom": 257, "magnetic_order": "none"}, "run_times": {"this_property": ["Our DFT code, r²SCAN+rVV10 single point with Bader charges (42 atoms, 120 k-points): 24 s on 16 vCPUs (AMD EPYC)."]}}